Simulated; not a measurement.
{"formula": "Ti8CrBi2", "space_group": "Immm", "property": "magnetic ground state among collinear orders", "method": {"name": "r²SCAN", "program": "dft", "known_error": "On metals of V to Ni other than oxides and halides in our tests, it told rightly whether a magnet has a net moment or is an antiferromagnet in 82 of 96, made strong magnets' net moments 14% too large on average, and gave moments to 13 of 22 that have no magnetic order. Its competing phases and elements may have used any of our builds. Put on one zero, their energies agreed within 0.13 meV per atom in nine of ten, but about one magnetic run in fifty ended in another state."}, "notes": ["The moments are spins alone, and a site's is that within a sphere whose radius is about 0.4 of its atom's shortest bond.", "A label such as Ti1 counts that element's sites, in the structure's order.", "The values with spin–orbit coupling rest on a further run, with no atom moved and the spins started along c. All the others leave it out.", "r²SCAN puts the magnetic metals Cr, Fe and Co too low in energy beside many of their compounds, so one that has been made can seem unstable, most of all where that element is among its competing phases.", "Plain r²SCAN's moments in the antiferromagnetic metals that we tested were about right where the measured ones are large, but 1 to 2 μB too high where those are about 2 μB or less. Plain r²SCAN also gives moments, small or large, to many metals that have no magnetic order."], "caution": "Some of these results are doubtful; see the notes after them.", "structure": {"cell": {"a": 4.782, "b": 6.232, "c": 13.398}, "sites": [["Ti", "4g", 0, 0.2546, 0], ["Ti", "4i", 0, 0, 0.1649], ["Ti", "8l", 0, 0.2352, 0.3804], ["Cr", "2b", 0, 0.5, 0.5], ["Bi", "4j", 0.5, 0, 0.3085]], "relaxed_in": "r²SCAN", "starting_structure": "a calculated one from the Alexandria database"}, "values": {"magnetic_order": "antiferromagnetic", "kind_of_order_is_decided_in_this_method": true, "net_moment_μB_per_formula_unit": 0.0, "site_moments_μB": {"Ti1": [0.11, -0.11], "Ti2": [1.06, -1.06], "Ti3": [0.21, -0.21], "Cr": [0.41, -0.41]}, "with_spin_orbit": {"sizes_of_spin_moments_μB": {"Ti": {"from": 0.11, "to": 1.07}, "Cr": 0.42}}, "without_it_on_the_same_k_points": {"sizes_of_spin_moments_μB": {"Ti": {"from": 0.12, "to": 1.06}, "Cr": 0.42}}, "list_of_orders": [{"order": "the ground state's order (spins opposed in all of the Cr–Ti2 pairs at 3.24 Å, none of the Ti2–Ti2 pairs at 4.36 Å and all at 4.55 Å)", "energy_meV_per_magnetic_atom": -36}, {"order": "spins opposed in all of the Cr–Ti1 pairs at 2.87 Å, all of the Cr–Ti2 pairs at 3.24 Å, none of the Ti2–Ti2 pairs at 4.36 Å and half at 4.55 Å", "energy_meV_per_magnetic_atom": -26}, {"order": "parallel spins (0.2 μB on Cr)", "energy_meV_per_magnetic_atom": 0}]}, "ground_state": {"method": "r²SCAN", "program": "dft", "energy_above_hull_meV_per_atom": 91}, "notes_on_the_results": {"notes": ["By their coarse meshes of k-points, the list's energies can be several meV off.", "Spins are parallel out to 4.42 Å, and opposed in all of the Ti2–Ti2 pairs at 4.54 Å and in none at 4.78 Å. That leaves out the Ti atoms with smaller moments. The spins form alternating (010) layers, 3.1 Å apart.", "This is the lowest state found from 16 collinear starts. The list's distances and energies, per magnetic atom, are from rougher runs with fewer k-points, on the structure relaxed from parallel spins. With the two compared states relaxed and with the full k-points, this state lies 41 meV per magnetic atom below parallel spins. The list leaves out further states, from +1.0 up. The atoms that count as magnetic here are 1/4 of the Ti."]}}